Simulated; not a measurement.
{"formula": "MgMo2O2(PO4)2", "space_group": "P-1", "property": "band gap and magnetic moments under pressure", "method": {"name": "r²SCAN+U (U = 2.7 eV on Mo), from cells of slightly less and more volume with the shape and atoms relaxed, at 0 K", "program": "dft", "known_error": "In our tests of r²SCAN on nine mostly stiff crystals without moments, the gap's dE/d ln V was on average 1.0 eV from the measured one and its dE/dP 7 meV per GPa, though a soft crystal's error per GPa can be many times that, and those tests say nothing of a magnet's slopes."}, "notes": ["The remaining notes are on the crystal's structure and ground state.", "The gap in r²SCAN+U may be too narrow, but a U on Mo or W can also open a gap in a crystal that is really a metal.", "r²SCAN+U can choose the wrong magnetic order, or give one to a crystal that really has none."], "caution": "Some of these results are doubtful; see the notes after them.", "structure": {"cell": {"a": 5.152, "b": 5.559, "c": 7.349, "alpha": 113.13, "beta": 110.57, "gamma": 88.77}, "sites": [["Mg", "1a", 0, 0, 0], ["Mo", "1b", 0, 0, 0.5], ["Mo", "1c", 0, 0.5, 0], ["P", "2i", 0.3665, 0.6088, 0.736], ["O", "2i", 0.052, 0.8734, 0.2431], ["O", "2i", 0.2372, 0.7087, 0.9104], ["O", "2i", 0.3089, 0.3078, 0.6261], ["O", "2i", 0.2585, 0.7485, 0.5882], ["O", "2i", 0.3128, 0.3165, 0.1563]], "relaxed_in": "r²SCAN+U (U = 2.7 eV on Mo)", "starting_structure": "a calculated one from the Materials Project"}, "values": {"gap_slope_with_pressure_meV_per_GPa": -6.7, "gap_slope_with_log_volume_eV": 0.72, "least_direct_gap_slope_with_log_volume_eV": 0.66, "log_moment_slope_with_log_volume": 0.17, "hydrostatic_bulk_modulus_GPa": 107}, "ground_state": {"method": "r²SCAN+U", "program": "dft", "energy_above_hull_meV_per_atom": 36, "band_gap_eV": 1.55, "magnetic_order": "antiferromagnetic"}, "notes_on_the_results": {"notes": ["With 2% less and more volume (steps of 0.02 in ln V), and the shape and atoms relaxed, in the same magnetic order, the pressure changes by +2.17 and −2.10 GPa, which is a bulk modulus of 107 GPa. Each 1% of volume changes a by 0.44%, b by 0.26% and c by 0.31%, and the angles too.", "The r²SCAN+U gap changes by −14 meV when squeezed and by +15 meV when stretched, so dE/d ln V is 0.72 eV and dE/dP is −6.7 meV per GPa.", "The least direct gap changes by −13 meV when squeezed and by +14 meV when stretched, so its dE/d ln V is 0.66 eV and its dE/dP is −6.1 meV per GPa.", "The integral of the spin density's size, which is 0.29 μB per atom, changes by −0.32% when squeezed and by +0.35% when stretched, so d ln m/d ln V is 0.17.", "A slope of under 1 eV in the volume is within the method's error, so even its sign is unsure.", "The remaining notes are on the crystal's structure and ground state.", "The crystal's relaxation moved far from the starting structure."]}, "run_times": {"this_property": ["r²SCAN+U relaxation in a fixed cell, 11 runs (30 atoms, 120 k-points, spin-polarised): from 78 s (4 steps) to 4.6 min (7 steps) on 16 vCPUs (Intel Xeon), summing to 29 min.", "r²SCAN+U single point with band energies, 3 runs (30 atoms, 120 k-points, bands at 77 k-points, spin-polarised): 58 to 70 s each on 16 vCPUs (Intel Xeon), summing to 3.2 min.", "Together these used 8.5 vCPU-hours."]}}